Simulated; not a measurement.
{"material": "amorphous Al₈₉Si₁₁ oxynitride with 42% N", "nominal_atomic_percent": {"Al": 38.95, "N": 23.62, "O": 32.62, "Si": 4.81}, "how_its_cells_were_made": "The learned potential PET-MAD-S 1.6 cooled 6 melts of about 104 atoms (starting temperature 3600 to 4100 K) at 79 to 250 K/ps, with its pressure corrected to DFT's, to 45% of their starting temperature, and then to 300 K in a few ps. VASP, in r²SCAN+rVV10 without spin, then relaxed each glass's atoms and volume at 0 K. Springs kept the hot anions from pairing. So fast a quench leaves more disorder than a real glass has, and the composition may really crystallise or unmix.", "cell": "Number 4 of 6. One cell's values scatter about the glass's.", "atoms_in_the_cell": {"Al": 41, "N": 25, "O": 34, "Si": 5}, "structure": {"method": "A learned potential's quench, last relaxed in r²SCAN+rVV10 by our DFT code.", "cubic_cell_side_angstrom": 10.518, "positions_angstrom": {"Al": [[4.73, 6.72, 7.05], [8.89, 3.41, 9.43], [7.59, 1.32, 4.92], [0.96, 3.33, 9.33], [5.62, 3.67, 5.39], [4.77, 0.95, 6.18], [10.45, 2.04, 4.04], [0.69, 4.74, 5.5], [9.05, 6.74, 5.41], [3.76, 5.48, 0.0], [3.57, 10.42, 1.74], [1.83, 3.98, 1.76], [10.19, 8.44, 7.2], [7.65, 0.17, 7.91], [9.52, 2.52, 6.91], [8.51, 0.95, 0.94], [1.84, 1.99, 6.69], [4.73, 7.57, 2.14], [7.53, 4.06, 1.05], [6.24, 4.7, 8.51], [4.93, 4.47, 2.64], [3.16, 2.52, 3.96], [9.78, 5.36, 7.92], [3.76, 8.71, 4.46], [3.55, 5.87, 4.46], [0.97, 1.56, 1.74], [1.33, 6.66, 3.03], [5.19, 9.35, 7.67], [6.53, 7.98, 0.14], [2.21, 6.59, 7.89], [8.39, 4.33, 4.02], [5.7, 0.5, 9.61], [0.32, 9.31, 4.19], [1.28, 9.32, 0.45], [3.81, 3.93, 7.93], [0.63, 6.12, 0.03], [7.7, 8.93, 5.35], [7.18, 6.68, 2.96], [5.37, 1.78, 1.62], [2.77, 1.64, 9.92], [6.46, 9.74, 2.75]], "N": [[10.2, 2.04, 8.62], [0.48, 2.9, 5.83], [1.51, 2.71, 3.15], [1.61, 2.69, 0.41], [4.16, 4.1, 4.26], [9.61, 9.74, 8.39], [3.78, 7.86, 8.21], [7.28, 10.22, 4.27], [9.71, 5.29, 4.72], [2.51, 2.74, 8.32], [0.32, 7.93, 10.19], [4.01, 9.72, 6.14], [5.5, 9.19, 9.66], [10.26, 4.73, 9.57], [4.57, 9.33, 2.87], [4.76, 6.98, 0.34], [8.0, 7.79, 9.63], [9.06, 6.93, 7.3], [6.33, 6.34, 7.78], [1.4, 0.26, 7.14], [4.34, 1.09, 0.24], [6.79, 8.12, 1.92], [5.6, 0.67, 7.78], [1.02, 5.56, 1.67], [7.08, 8.94, 7.12]], "O": [[8.68, 2.59, 4.23], [1.44, 8.15, 7.15], [5.92, 1.93, 5.17], [9.38, 9.94, 0.54], [0.39, 8.11, 2.97], [4.65, 4.48, 9.39], [7.49, 0.77, 9.63], [8.53, 2.72, 0.52], [3.18, 7.14, 3.13], [7.35, 4.44, 9.84], [8.31, 1.25, 6.59], [3.43, 5.46, 7.07], [9.83, 1.39, 2.16], [5.42, 3.73, 7.16], [1.42, 0.22, 9.75], [3.04, 8.96, 0.34], [3.29, 1.89, 5.65], [6.79, 0.7, 1.7], [0.86, 5.52, 7.15], [0.01, 0.41, 4.52], [6.87, 4.6, 4.75], [2.0, 9.1, 4.88], [4.39, 7.17, 5.35], [2.27, 5.91, 9.59], [8.66, 3.94, 7.61], [9.65, 8.56, 5.46], [5.49, 6.09, 2.89], [8.01, 5.15, 2.36], [4.09, 1.51, 2.8], [1.78, 10.5, 1.78], [7.61, 7.31, 4.57], [1.82, 5.72, 4.57], [6.04, 3.4, 1.78], [3.59, 4.49, 1.48]], "Si": [[0.34, 0.43, 8.5], [4.12, 8.23, 9.84], [2.3, 9.51, 6.49], [7.55, 7.48, 8.0], [9.37, 8.77, 9.92]]}}, "density": {"method": "The volume that VASP's r²SCAN+rVV10 gave after the learned potential's quench.", "known_error": "It was 4% from the measured density (root mean square) in 45 oxide glasses and dense films.", "g_per_cm3": 3.05}, "thermal_conductivity": {"method": "Calculated by the harmonic theory of Allen and Feldman, in r²SCAN+rVV10 without spin, by our plane-wave PAW DFT code. That relaxed the cell's atoms again at its volume, to 0.003 eV/Å, and found its force constants by perturbation theory, at 500 eV and Γ. They were interpolated to 4×4×4 wavevectors, with the long-ranged forces of the Born charges. A mode's diffusivity sums its couplings to the others by the heat flux, and we gave that sum's delta function a Gaussian's standard deviation of 1.5 meV, which is four spacings of the lower half of the modes. The modes have Bose–Einstein statistics, and the structure is frozen at every temperature. Anharmonicity, the long free paths of sound waves, any electrons' heat and a film's interfaces are left out.", "known_error": "It usually reads low, and it failed its check on films. For about 55 bulk oxide glasses at room temperature, it gave a median 0.8 of the measured value, and 0.65 to 1.1 for eight in ten. About a quarter of those were measured as diffusivities, which we multiplied by our own heat capacities. For 19 oxide and nitride films the median was 0.8 too, but that range was 0.5 to 1.6, and it predicted the changes between one laboratory's films no better than assuming none. In–Zn and In–Ga–Zn oxides read 0.45 to 0.75, and no oxide of Hf or Zr could be checked. Other temperatures are nearly unchecked, and the cold values can be much lower still, as Si₃N₄'s was at 100 K.", "cautions": ["Some of these results are doubtful; see the notes after them."], "at_300_k_w_per_m_k": 1.45, "along_x_y_and_z_at_300_k_w_per_m_k": [1.44, 1.47, 1.45], "by_temperature_w_per_m_k": {"100 K": 0.546, "150 K": 0.878, "200 K": 1.13, "250 K": 1.32, "300 K": 1.45, "400 K": 1.63, "500 K": 1.73, "600 K": 1.8}, "notes_on_the_results": {"cautions": ["In this cell, halving or doubling the Gaussian changes the value at 100 K by 13%."]}}, "dielectric_response": {"method": "Perturbation theory in r²SCAN+rVV10 by our DFT code, on a shifted 2×2×2 mesh, with the ions' part from the harmonic modes at Γ. One soft mode can dominate that part in a cell.", "known_error": "These weren't themselves checked against measurements. In 356 oxide cells both constants were a median 2% above those of a method in VASP, whose static constant erred by about 25% against measured oxides. That one was 1.6 to 1.8 times too high for five of nine films with much La or Zr, and only 0.4 to 0.6 of the four highest measured constants, those of Nb₂O₅, SrTa₂O₆, LaLuO₃ and a bismuth borate.", "electronic_dielectric_constant": 3.38, "static_dielectric_constant": 9.1, "mean_born_charges_e": {"Al": 2.68, "N": -2.29, "O": -1.99, "Si": 2.99}}, "notes_on_the_results": {"remarks": ["1 of the 6 melts showed Bragg peaks at first, and ended amorphous only when cooled again, faster."]}, "run_times": ["r²SCAN+rVV10 relaxation, perturbation theory with a field and Allen–Feldman sums in our DFT code (105 atoms): 369 s on 16 vCPUs (AMD EPYC)."]}